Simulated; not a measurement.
{"formula": "Pt2AlO6", "space_group": "Pnnm", "property": "relaxed structure and formation energy", "method": {"name": "r²SCAN", "program": "our DFT code", "known_error": "On oxides and halides in our tests, it missed measured formation enthalpies by 0.07 eV per atom and volumes by 1% on average. Its competing phases and elements may have used any of our builds. Put on one zero, their energies agreed within 0.13 meV per atom in nine of ten, but about one magnetic run in fifty ended in another state."}, "notes": ["A learned potential took the relaxation's first steps, and DFT finished it. No distortion of lower symmetry was looked for, except any that an order of spins or orbitals brings, so the crystal may be unstable against one.", "The values with spin–orbit coupling rest on a further run, with no atom moved and the spins started along c. All the others leave it out. In our tests on six compounds, our DFT code and VASP differed by 0.01 eV per atom on average in the coupling's effect on the formation energy.", "The hull is built from a list of measured and predicted phases of these elements, in the same method. Most of those were relaxed by a learned potential and then loosely by DFT, which in a few left the potential's cell as it was.", "In our tests the cohesive energies of 22 transition metals missed by 0.4 eV per atom on average, and a compound carries its elements' errors in proportion.", "The states at the Fermi level are averaged over about 0.1 eV.", "A label such as O1 counts that element's sites, in the structure's order.", "The formation energy is relative to fcc Pt, fcc Al and O₂ molecules.", "Our list of phases has no other structure of this formula, so none was compared.", "Without a U, r²SCAN can turn an insulating oxide or halide with moments into a metal.", "r²SCAN can give a metal moments that are too large, or that the real one lacks, and can choose the wrong order."], "caution": "Some of these results are doubtful; see the notes after them.", "values": {"formation_energy_eV_per_atom": -1.277, "energy_above_hull_meV_per_atom": 60, "cohesive_energy_eV_per_atom": 4.83, "band_gap_eV": 0.0, "states_at_fermi_level_per_eV_per_atom": 0.41, "unenhanced_sommerfeld_coefficient_mJ_per_K2_per_mol_of_atoms": 0.97, "density_g_per_cm3": 9.11, "volume_Å3_per_atom": 10.39, "magnetic_order": "ferromagnetic", "kind_of_order_is_decided_in_this_method": false, "net_moment_μB_per_formula_unit": 1.0, "formation_energy_with_spin_orbit_eV_per_atom": -1.301, "band_gap_with_spin_orbit_eV": 0.0, "states_at_fermi_level_with_spin_orbit_per_eV_per_atom": 0.45, "dimensions_of_bonding": 3, "is_polar": false, "nearest_neighbours_Å": {"Al–O": 1.88, "Pt–O": 1.99}, "neighbours": {"Pt": "6 O (2 at 1.99, 2 at 2.00 and 2 at 2.01 Å) [PtO₆ octahedron, angles 78 to 97°]", "Al": "6 O (2 at 1.88 and 4 at 1.89 Å) [AlO₆ octahedron, angles 84 to 96°]", "O1": "1 Al at 1.88 Å and 2 Pt at 2.01 Å", "O2": "1 Al at 1.89 Å and 2 Pt at 1.99 and 2.00 Å"}, "shortest_distances_of_other_pairs_Å": {"Pt–Al": 2.95, "Pt–Pt": 3.08}, "lowest_mixture_of_other_formulas": [{"formula": "PtO2", "space_group": "Pnnm", "share_of_atoms": 0.667, "formation_energy_eV_per_atom": -0.625, "structure_is_from": "the Materials Project"}, {"formula": "Al2O3", "space_group": "R-3c", "share_of_atoms": 0.278, "formation_energy_eV_per_atom": -3.308, "structure_is_from": "the Materials Project"}, {"formula": "O2", "space_group": "C2/m", "share_of_atoms": 0.056, "formation_energy_eV_per_atom": -0.028, "structure_is_from": "the Materials Project"}], "energy_above_that_mixture_meV_per_atom": 60}, "structure": {"cell": {"a": 4.303, "b": 5.029, "c": 8.646}, "sites": [["Pt", "4e", 0, 0, 0.178], ["Al", "2c", 0, 0.5, 0], ["O", "4g", 0.217, 0.176, 0], ["O", "8h", 0.2412, 0.6632, 0.1566]], "relaxed_in": "r²SCAN", "before_relaxation": {"source": "a calculated one from the Alexandria database", "space_group": "Pnnm", "cell": {"a": 4.389, "b": 5.087, "c": 8.739}, "sites": [["Pt", "4e", 0, 0, 0.1786], ["Al", "2c", 0, 0.5, 0], ["O", "4g", 0.2156, 0.1768, 0], ["O", "8h", 0.2405, 0.6628, 0.1559]]}}, "notes_on_the_results": {"notes": ["A rougher run with slight opposed spins ended close enough in energy to parallel spins that those may not be the lowest, so the kind of order isn't decided.", "Through its 6 O, Pt shares edges with 1 Pt and 2 Al, and corners with 4 Pt (Pt–O–Pt 125°) and 2 Al. Through its 6 O, Al shares edges with 4 Pt, and corners with 4 Pt.", "The relaxed crystal is itself among the listed phases, one from Alexandria."]}, "run_times": {"relaxation_and_ground_state": ["The learned potential PET-MAD, first guess at the structure, which DFT may not use (18 atoms): 15 s on 4 vCPUs (AMD EPYC).", "Our DFT code, r²SCAN single point, 11 runs: from 5 s (18 atoms, 108 k-points, light settings) to 57 s (18 atoms, 448 k-points, spin-polarised) on 4 vCPUs, summing to 5.9 min.", "Our DFT code, r²SCAN relaxation, 2 runs (18 atoms, 6 steps): 29 s (180 k-points, spin-polarised) and 45 s (448 k-points) on 4 vCPUs.", "Our DFT code, r²SCAN single point with band energies, 3 runs (18 atoms, 448 k-points, spin-polarised): from 52 s (bands at 228 k-points) to 1.8 min (bands at 29 k-points) on 4 vCPUs, summing to 4.0 min.", "Our DFT code, r²SCAN single point with density of states (18 atoms, 108 k-points, 864-point k-mesh for the density of states, spin-polarised): 63 s on 4 vCPUs (Intel Xeon 6975P-C).", "Our DFT code, r²SCAN+SOC single point with density of states (18 atoms, 108 k-points, 864-point k-mesh for the density of states): 47 s on 16 vCPUs (AMD EPYC).", "Together these used 63 vCPU-minutes."]}}